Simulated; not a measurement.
{"formula": "La4Bi3", "space_group": "I-43d", "property": "surface energy and work function", "of": {"face": "(2 1 1)", "terminations": ["half a plane of La, with La at 0.57 Å and Bi at 1.07 Å beneath it as cut", "half a plane of La, with La at 0.30 Å and Bi at 1.44 Å beneath it as cut"]}, "method": {"name": "r²SCAN+rVV10 on a slab", "program": "dft", "known_error": "In our r²SCAN tests on four faces of Fe and Ni, work functions were 0.25 to 1.0 eV too low, and Fe's mean surface energy matched measurement; other magnets' are untested."}, "notes": ["Those differ slightly, which adds to the error of any difference between the runs, and can by itself fail a check.", "The slab was started in the crystal's magnetic order, and no other was tried at the face.", "The surface stress is rough: in our test on one face of a metal, it went from 0.8 to 1.9 N/m with the mesh and the thickness.", "The cut leaves half of one plane on each side, and a face that ends in a whole plane can have very different values.", "The cut breaks 16.8 La–Bi (3.28 to 3.55 Å) and 7.6 La–La (3.80 Å) bonds per nm², for the two new faces together.", "The slab's two sides differ, so its energy and stress are their means, and any pair of numbers is in the order of the terminations.", "The slab is bare and stoichiometric. A learned potential (PET-OMat) chose its cut and starting positions, from which r²SCAN+rVV10 relaxed it, with its middle held. A reconstruction may have been missed, and no other thickness was tried.", "The values leave out spin–orbit coupling."], "caution": "The crystal's structure or ground state is in some doubt; see the notes after the results.", "structure": {"cell": {"a": 9.86}, "sites": [["La", "16c", 0.0707, 0.0707, 0.0707], ["Bi", "12a", 0.375, 0, 0.25]], "relaxed_in": "r²SCAN+rVV10", "starting_structure": "a calculated one from the Materials Project", "slab": {"atoms": 84, "thickness_A": 12.1, "surface_cell": {"a": 8.54, "b": 27.89, "gamma": 90.0}}}, "values": {"mean_surface_energy_J_per_m2": 0.95, "work_function_eV": [2.75, 2.45], "mean_tensile_surface_stress_averaged_over_directions_N_per_m": 0.4, "outer_atoms_move_out_from_slab_middle_A": [{"La": -0.24}, {"La": -0.2}]}, "ground_state": {"method": "r²SCAN+rVV10", "program": "dft", "energy_above_hull_meV_per_atom": 16, "magnetic_order": "ferromagnetic"}, "notes_on_the_results": {"notes": ["Another cut of this face gives 0.94 J/m², as the mean of its two sides.", "The remaining notes are on the crystal's structure and ground state.", "DFT often gives a metal weak moments that the real one lacks, so this one's may not be real."]}, "run_times": {"this_property": ["The learned potential PET-OMat, first guess at the structure, which DFT may not use (14 atoms): 7 s on 4 vCPUs (Intel Xeon).", "The learned potential PET-OMat, screening and relaxations of candidate slabs, 3 runs (at most 96 atoms): from 64 s (1 face) to 1.7 min (8 faces) on 16 vCPUs, summing to 4.2 min.", "r²SCAN+rVV10 relaxation in a fixed cell, 4 runs (spin-polarised, cell with vacuum): from 5.2 min (28 atoms, 25 k-points, 6 steps) to 12 min (42 atoms, 15 k-points, 5 steps) on 16 vCPUs (AMD EPYC), summing to 33 min.", "r²SCAN+rVV10 relaxation in a fixed cell (56 atoms, 15 k-points, spin-polarised, cell with vacuum, 5 steps): 23 min on 32 vCPUs (AMD EPYC).", "r²SCAN+rVV10 relaxation in a fixed cell (42 atoms, 16 k-points, spin-polarised, cell with vacuum, 7 steps): 16 s on one H100 GPU.", "r²SCAN+rVV10 single point, 4 runs (spin-polarised): from 8.9 min (14 atoms, 476 k-points) to 72 min (28 atoms, 49 k-points, cell with vacuum) on 16 vCPUs (AMD EPYC), summing to 3.1 h.", "r²SCAN+rVV10 single point (28 atoms, 238 k-points, spin-polarised): 26 min on 32 vCPUs (AMD EPYC).", "r²SCAN+rVV10 single point, 5 runs (spin-polarised): from 10 s (14 atoms, 504 k-points) to 41 s (84 atoms, 18 k-points, cell with vacuum) on one H100 GPU, summing to 99 s.", "r²SCAN+rVV10 single point, 2 runs (spin-polarised, cell with vacuum): 6.4 min (42 atoms, 36 k-points) and 19 min (84 atoms, 14 k-points) on 32 vCPUs (AMD EPYC).", "r²SCAN+rVV10 single point (14 atoms, 490 k-points, spin-polarised): 6.8 min on 16 vCPUs (AMD EPYC).", "r²SCAN+rVV10 relaxation in a fixed cell, 2 runs (84 atoms, spin-polarised, cell with vacuum, 4 steps): 5.0 h (8 k-points) and 8.1 h (10 k-points) on 32 vCPUs.", "r²SCAN+rVV10 single point (28 atoms, 238 k-points, spin-polarised): 5.0 min on 32 vCPUs (AMD EPYC).", "r²SCAN+rVV10 single point, with its SCF unconverged (56 atoms, 28 k-points, spin-polarised, cell with vacuum): 4.0 h on 32 vCPUs (AMD EPYC).", "r²SCAN+rVV10 single point, out of memory (56 atoms, 28 k-points, spin-polarised, cell with vacuum): 7 s on 32 vCPUs (AMD EPYC).", "r²SCAN+rVV10 single point, unfinished (56 atoms, 28 k-points, spin-polarised, cell with vacuum): 5.0 h on 32 vCPUs (AMD EPYC).", "Together these used 809 vCPU-hours and 1.9 min of an H100.", "These runs were for 8 cuts of its faces together."]}}